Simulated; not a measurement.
{"formula": "Lu2Si2O7", "space_group": "C2/m", "property": "core-level shift in X-ray photoemission", "of": {"line": "O 1s", "reference": "IrO₂, in space group 136"}, "method": {"name": "r²SCAN without spin–orbit coupling, with a core electron taken out of one atom in a supercell of 55 atoms, and the valence electrons relaxed (ΔSCF). Our own script subtracts the reference crystal's result", "program": "VASP 6.6.1, with our DFT code and pydefect 0.10.1 for a charged supercell's images", "known_error": "In our tests on 16 lines of oxides with a gap, 11 shifts were 0.4 to 1.5 eV above the measured ones, by 1.1 on average, and the others, which were Ti's and those of the narrow-gap Bi₂O₂Se, were up to 0.8 below them."}, "notes": ["The hole leaves the supercell charged. The screening part includes a correction of +0.75 eV for its periodic images, with the electrons' permittivity of 3.0 to 3.2 that our DFT code gives in r²SCAN.", "Counted from the valence band's top, as the known error's measurements of such crystals are too, a shift tells as much of that top as of the atom's charge. Counted from the Fermi level, as most spectra are, the line would lie higher by up to that top's real distance from the conduction band. The top is r²SCAN's, whose error differs between kinds of state, so a small shift between two crystals with unlike tops may be the functional's.", "The f states of Lu are treated as ordinary bands, without spin–orbit coupling or a correction for their correlation. If they lie at the valence band's top, the energy, which is counted from there, is less sure than usual.", "The sites of O are numbered as the structure lists them, and a value without a site is the mean over its atoms.", "A positive shift is a higher binding energy than the reference's. The initial-state part is from the level's depth in the ground state, and the screening part is positive where the hole is screened less well than in the reference. Satellites, vibrations and surfaces are left out.", "The level's depth is from the crystal's own cell, and the screening part from two runs of the supercell with the same settings, with the hole and without. There the hole's atom is a species of its own, and the others may have softer PAW files.", "The reference was calculated at its measured structure.", "The remaining notes are on the crystal's structure and ground state.", "The gap in r²SCAN is typically 20 to 30% too narrow, by our tests."], "structure": {"cell": {"a": 6.758, "b": 8.831, "c": 4.727, "beta": 102.09}, "sites": [["Lu", "4g", 0, 0.3076, 0], ["Si", "4i", 0.22, 0, 0.4113], ["O", "2c", 0, 0, 0.5], ["O", "4i", 0.3846, 0, 0.7153], ["O", "8j", 0.2362, 0.1515, 0.2197]], "relaxed_in": "r²SCAN", "starting_structure": "a measured one from the Crystallography Open Database"}, "values": {"binding_energy_from_the_valence_band_top_eV": 528.76, "binding_energy_shift_eV": -1.24, "initial_state_part_eV": -3.83, "screening_part_eV": 2.59, "binding_energy_from_the_valence_band_top_by_site_eV": {"O1": 529.45, "O2": 528.59, "O3": 528.67}, "binding_energy_shift_by_site_eV": {"O1": -0.55, "O2": -1.41, "O3": -1.33}, "initial_state_part_by_site_eV": {"O1": -3.46, "O2": -3.97, "O3": -3.85}, "screening_part_by_site_eV": {"O1": 2.91, "O2": 2.56, "O3": 2.52}, "counted_from": "the valence band's top", "reference_counted_from": "the Fermi level"}, "ground_state": {"method": "r²SCAN", "program": "our DFT code", "energy_above_hull_meV_per_atom": 0, "magnetic_order": "none"}, "run_times": {"this_property": ["Our DFT code, r²SCAN DFPT permittivity and Born charges with their ground state (11 atoms, 75 k-points, 75-point k-mesh for the density and further k-points of its own for the field's response): 10 s on 16 vCPUs (AMD EPYC).", "pydefect, image-charge correction: 2 s on 4 vCPUs (Intel Xeon).", "Its runs, timed or not, include those on its reference."]}}